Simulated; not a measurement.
{"formula": "LiBi2PdO6", "space_group": "R3", "property": "relaxed structure and formation energy", "method": {"name": "r²SCAN", "program": "dft", "known_error": "On oxides and halides in our tests, it missed measured formation enthalpies by 0.07 eV per atom and volumes by 1% on average. Its competing phases and elements may have used any of our builds. Put on one zero, their energies agreed within 0.13 meV per atom in nine of ten, but about one magnetic run in fifty ended in another state."}, "notes": ["A learned potential took the relaxation's first steps, and DFT finished it. No distortion of lower symmetry was looked for, except any that an order of spins or orbitals brings, so the crystal may be unstable against one.", "The values with spin–orbit coupling rest on a further run, with no atom moved and the spins started along c. All the others leave it out. In our tests on four compounds of Pb, formation energies lay 0.12 eV per atom below measured enthalpies on average without the coupling, and 0.03 below with it.", "The hull is built from a list of measured and predicted phases of these elements, in the same method. Most of those were relaxed by a learned potential and then loosely by DFT, which in a few left the potential's cell as it was.", "In our tests the cohesive energies of 22 transition metals missed by 0.4 eV per atom on average, and a compound carries its elements' errors in proportion.", "Without spin–orbit coupling, which lowers free atoms of Tl, Pb, Bi and Po, the cohesive energy is too high.", "A label such as Bi1 counts that element's sites, in the structure's order.", "Our list of phases has no other structure of this formula, so none was compared.", "Its gap is called direct or indirect in the zone of the magnetic cell, which is twice as large as the crystal's primitive cell and folds its bands.", "r²SCAN can choose the wrong magnetic order, or give one to a crystal that really has none."], "caution": "Some of these results are doubtful; see the notes after them.", "values": {"formation_energy_eV_per_atom": -1.118, "energy_above_hull_meV_per_atom": 59, "cohesive_energy_eV_per_atom": 3.85, "band_gap_eV": 0.4, "gap_is_direct": false, "least_direct_gap_eV": 0.46, "density_g_per_cm3": 8.31, "volume_Å3_per_atom": 12.54, "magnetic_order": "antiferromagnetic", "kind_of_order_is_decided_in_this_method": true, "net_moment_μB_per_formula_unit": 0.0, "formation_energy_with_spin_orbit_eV_per_atom": -1.025, "band_gap_with_spin_orbit_eV": 0.36, "dimensions_of_bonding": 3, "is_polar": true, "nearest_neighbours_Å": {"Pd–O": 1.99, "Li–O": 2.01, "Bi–O": 2.25}, "neighbours": {"Li": "6 O (3 at 2.01 and 3 at 2.29 Å) [LiO₆ octahedron, uneven bonds, angles 77 to 104°]", "Bi1": "6 O (3 at 2.25 and 3 at 2.33 Å)", "Bi2": "6 O (3 at 2.38 and 3 at 2.39 Å)", "Pd": "6 O (3 at 1.99 and 3 at 2.00 Å) [PdO₆ octahedron, angles 86 to 95°]", "O1": "1 Pd at 2.00 Å, 2 Bi at 2.25 and 2.38 Å and 1 Li at 2.29 Å", "O2": "1 Pd at 1.99 Å, 1 Li at 2.01 Å and 2 Bi at 2.33 and 2.39 Å"}, "shortest_distances_of_other_pairs_Å": {"Bi–Pd": 3.03, "Li–Bi": 3.14, "Li–Pd": 3.81, "Bi–Bi": 3.87}, "lowest_mixture_of_other_formulas": [{"formula": "Bi4O7", "space_group": "P-1", "share_of_atoms": 0.367, "formation_energy_eV_per_atom": -1.197, "structure_is_from": "the Materials Project"}, {"formula": "Li2PdO3", "space_group": "C2/m", "share_of_atoms": 0.3, "formation_energy_eV_per_atom": -1.443, "structure_is_from": "the Materials Project"}, {"formula": "Bi3Pd3O11", "space_group": "Pn-3", "share_of_atoms": 0.283, "formation_energy_eV_per_atom": -0.884, "structure_is_by_analogy": true}, {"formula": "BiO2", "space_group": "C2/c", "share_of_atoms": 0.05, "formation_energy_eV_per_atom": -1.1, "structure_is_from": "the Materials Project"}], "energy_above_that_mixture_meV_per_atom": 59}, "structure": {"cell": {"a": 5.553, "c": 14.082}, "sites": [["Li", "3a", 0, 0, 0], ["Bi", "3a", 0, 0, 0.2227], ["Bi", "3a", 0, 0, 0.7359], ["Pd", "3a", 0, 0, 0.5207], ["O", "9b", 0.007, 0.417, 0.7802], ["O", "9b", 0.0299, 0.6172, 0.2746]], "relaxed_in": "r²SCAN", "before_relaxation": {"source": "a calculated one from the Alexandria database", "space_group": "R3", "cell": {"a": 5.628, "c": 14.442}, "sites": [["Li", "3a", 0, 0, 0], ["Bi", "3a", 0, 0, 0.2234], ["Bi", "3a", 0, 0, 0.7351], ["Pd", "3a", 0, 0, 0.5235], ["O", "9b", 0.005, 0.4087, 0.7833], ["O", "9b", 0.0323, 0.6243, 0.2777]]}}, "notes_on_the_results": {"notes": ["Through its 6 O, Li shares a face with 1 Bi, edges with 3 Bi, and corners with 3 Bi and 6 Pd. Through its 6 O, Bi1 shares a face with 1 Li, edges with 3 Pd, and corners with 3 Li and 6 Bi (Bi–O–Bi 113 to 120°). Through its 6 O, Bi2 shares a face with 1 Pd, edges with 3 Li, and corners with 6 Bi (Bi–O–Bi 113 to 120°) and 3 Pd. Through its 6 O, Pd shares a face with 1 Bi, edges with 3 Bi, and corners with 6 Li and 3 Bi.", "The formation energy is relative to bcc Li, rhombohedral Bi, fcc Pd (ferromagnetic in r²SCAN, unlike the real metal; the moments lower that metal by about 10 meV per Pd atom) and O₂ molecules.", "Spin–orbit coupling changes the gap by at most a third, and on average narrows the direct gaps by under a third of the least one, so the bands are taken not to be inverted by it.", "In r²SCAN, a gap as narrow as this crystal's is often half the real one, or less."]}, "run_times": {"relaxation_and_ground_state": ["The learned potential PET-MAD, first guess at the structure, which DFT may not use (10 atoms): 14 s on 4 vCPUs (AMD EPYC).", "r²SCAN single point, 3 runs (10 atoms): from 11 s (4×4×4 k-mesh, spin-polarised) to 20 s (6×6×6 k-mesh, spin-polarised, light settings) on 4 vCPUs (Intel Xeon), summing to 44 s.", "r²SCAN single point, 8 runs (spin-polarised): from 13 s to 34 s (both of those: 20 atoms, 108 k-points, light settings) on 16 vCPUs, summing to 2.9 min.", "r²SCAN relaxation (10 atoms, 7×7×7 k-mesh, spin-polarised, 7 steps): 29 s on 16 vCPUs (Intel Xeon).", "r²SCAN single point with band energies, 3 runs (20 atoms, spin-polarised): from 12 s (49 k-points, bands at 10 k-points) to 88 s (392 k-points, bands at 98 k-points) on 16 vCPUs (Intel Xeon), summing to 2.6 min.", "r²SCAN+SOC single point with band energies, 2 runs (20 atoms, 49 k-points): 25 s (bands at 10 k-points) and 33 s (with a search for the band edges over many further k-points) on 16 vCPUs (Intel Xeon).", "Together these used 1.9 vCPU-hours."]}}